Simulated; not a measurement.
{"formula": "Ta2FeNiSn2", "space_group": "I-42d", "property": "Mössbauer parameters", "of": {"nucleus": "57Fe"}, "method": {"name": "r²SCAN", "program": "dft", "known_error": "In our tests its isomer shifts missed 37 measured ones by 0.07 mm/s on average, and its splittings were typically a quarter off, but far more in FeSi, FeP and FeSe and where d orbitals are nearly degenerate."}, "notes": ["The parameters are for atoms at rest. Velocities are for the γ ray of 14.41 keV. The splitting has the sign of eQVzz, for the excited level's tabulated quadrupole moment Q of +160 mb (Stone, IAEA, INDC(NDS)-0833, 2021).", "The isomer shift is against α-iron, at room temperature, from the density at the nucleus by a straight line that is fitted to the measured shifts of 37 sites.", "Spin–orbit coupling is left out, which can move the gradients at and beside Ta and Sn. In our tests it moved some heavy elements' by next to nothing, and Bi's in Bi₂Se₃ by over half.", "The remaining notes are on the crystal's structure and ground state.", "In an intermetallic compound, boride, carbide or silicide of a transition metal, the gap in r²SCAN can be too wide as well as too narrow."], "values": {"sites": {"Fe": {"isomer_shift_mm_per_s": -0.15, "quadrupole_splitting_mm_per_s": 0.13, "Vzz_1e21_V_per_m2": 0.79, "asymmetry": 0, "Vzz_axis": "along c"}}}, "structure": {"cell": {"a": 5.945, "c": 11.874}, "sites": [["Ta", "8d", 0.2392, 0.25, 0.125], ["Fe", "4a", 0, 0, 0], ["Ni", "4b", 0, 0, 0.5], ["Sn", "8d", 0.7466, 0.25, 0.125]], "relaxed_in": "r²SCAN", "starting_structure": "a calculated one from the Open Quantum Materials Database"}, "ground_state": {"method": "r²SCAN", "program": "dft", "energy_above_hull_meV_per_atom": 0, "magnetic_order": "none"}, "notes_on_the_results": {"notes": ["By Löwdin's projections, Fe's d orbitals hold 7.06 electrons, and dxy + dx²−y² − (dxz + dyz)/2 − dz² is +0.03, with z along the axis of Vzz. These counts move charge from anions to cations, so they compare only between sites with like neighbours, and to about 0.03 electron. A positive imbalance makes Vzz more positive, but uneven p orbitals, which aren't counted, often outweigh it."]}, "run_times": {"this_property": ["r²SCAN single point with electric field gradients (12 atoms, 200 k-points): 25 s on 4 vCPUs (AMD EPYC).", "r²SCAN single point (12 atoms, 200 k-points): 35 s on 4 vCPUs (AMD EPYC).", "Together these used 4.0 vCPU-minutes."]}}